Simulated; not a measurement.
{"material": "amorphous Ti₀.₈Si₀.₂O₂ on monolayer MoS₂", "family": "amorphous insulators on monolayer channels", "design": {"channel": "MoS2", "host": "Ti", "guest": "Si", "share": 0.2, "nitrogen": 0}, "what": "one periodic stack of amorphous Ti₀.₈Si₀.₂O₂ and monolayer MoS₂, with two interfaces", "formula": "Mo12Ti32H8O84S24Si8", "method": "A stack is periodic, with one perfect trigonal prismatic sheet of 12 formula units between the two faces of a film of the insulator. The film was melted and quenched alone by the learned potential PET-MAD, with every mass set to 25 u, and four hydrogens on each face, which extra anions balance (two H₂O in an oxide). Restraints kept it within 21 Å, the anions apart, and each hydrogen on an anion near its face. That potential, with D3's dispersion, laid the sheet on the film and set the stack's height. Then r²SCAN+rVV10 relaxed its atoms for up to about eight steps at Γ, and r²SCAN at one other k-point lined up the sheet and the film's middle by the potentials at their atoms. The insulator's edges are medians over 6 cells of the glass alone, which PET-MAD quenched and r²SCAN relaxed. They are from PBE0 with 1/ε∞ of exact exchange, in one snapshot of PET-MAD's zero-point and 300 K vibrations. The sheet is cut from the 2H crystal, as r²SCAN+rVV10 relaxes that. Its edges are the free sheet's in HSE06, each moved as spin–orbit coupling moves r²SCAN's. The code is our DFT code, but for the crystal, the spin–orbit shifts and the glass's ε∞, which are VASP's.", "check_against_measurements": {"summary": "This method failed its check, against 20 barriers for holes by photoemission on MoS₂ and WS₂ of one or more layers. A change of insulator was 1.31 eV off (root mean square), where 0.5 was allowed and predicting no change gives 1.28. The values were 1.0 eV off, and the worst, one each of TiO₂ and ZnO, 2.5 eV. Three changes of channel on silica were 0.95 eV off, against 0.57. Six conduction edges by internal photoemission were from 0.4 eV too low to 1.4 eV too high. These figures are from before hydrogen was tethered to the anions in the melt. The channel's gap, which the barrier for electrons subtracts, is unchecked, as are the density, the permittivity and the bonds.", "properties": {}}, "caveats": ["The barriers rest on the dipoles of the film's faces, which the potential and the assumed amount of hydrogen set, and the standard errors leave that out. The potential feels no long-range field, and nothing keeps a film unpolarised. So a stack's barriers are for the film's middle, between faces whose own can differ by 2 eV. An insulator that is grown on a sheet may meet it quite differently, and its screening of the sheet's gap isn't included.", "A stack has a gap if r²SCAN gives it over 0.3 eV at its one k-point. The others are averaged in, and the mean is unsound if they are the majority.", "By our own rule, a cell is partly crystallised if its cations' strongest Bragg peak is over half a perfect crystal's. Glassy ones have 0.15 to 0.4 of it, and some lie between.", "The hybrid's gaps of these glasses can miss those of real films by about 2 eV either way. Silica's is 9.9 eV against a measured 8.9 (Afanas'ev and Stesmans, 2000).", "The quick quench leaves defects in some films, such as molecules of water, or silicon with under four anions."], "against_photoemission": "This very pair wasn't compared. In the check's TiO₂ on monolayer MoS₂, the barrier for holes is within 0.1 eV of one group's measured value. In the check's TiO₂ on multilayer MoS₂, the barrier for holes is 2.49 eV above one group's measured value. Those two groups' measurements conflict by about 2.5 eV, once the calculated change with thickness is allowed for. This design may miss by another amount.", "this_stack": {"electron_barrier_ev": 0.914, "hole_barrier_ev": 2.254, "r2scan_gap_at_one_k_point_ev": 1.757}, "mean_of_all_stacks": {"electron_barrier_ev": 0.691, "hole_barrier_ev": 2.478, "percent_with_a_gap": 100.0}, "partly_crystallised": false, "strongest_bragg_peak_of_the_cations": 0.202, "closest_pair_across_without_hydrogen": {"atoms": "S–O", "angstrom": 2.87}, "hydrogens_on_no_anion": 0, "oxygens_with_two_or_more_hydrogens": 0, "silicons_with_under_four_anions": 0, "quench_ps": 14.1, "structure_from_learned_potential": {"lattice_angstrom": [[11.0, 0.0, 0.0], [-5.5, 9.526, 0.0], [0.0, 0.0, 26.865]], "sites_fractional": [["Mo", 0.1825, 0.672, 0.0568], ["S", 0.8481, 0.3383, 0.9994], ["S", 0.8483, 0.3385, 0.1147], ["Mo", 0.3501, 0.0057, 0.0565], ["S", 0.0152, 0.6719, 0.999], ["S", 0.0161, 0.6734, 0.1145], ["Mo", 0.1826, 0.1734, 0.0566], ["S", 0.8488, 0.8389, 0.9992], ["S", 0.8492, 0.8394, 0.1146], ["Mo", 0.3487, 0.5062, 0.0576], ["S", 0.0151, 0.1727, 0.999], ["S", 0.0156, 0.1722, 0.1148], ["Mo", 0.516, 0.8388, 0.0572], ["S", 0.1826, 0.5054, 0.9993], ["S", 0.1817, 0.5061, 0.1151], ["Mo", 0.5155, 0.3387, 0.0575], ["S", 0.1834, 0.0069, 0.9985], ["S", 0.1846, 0.0078, 0.1134], ["Mo", 0.6817, 0.6722, 0.0571], ["S", 0.3493, 0.3409, 0.9998], ["S", 0.3482, 0.3391, 0.1151], ["Mo", 0.8483, 0.0055, 0.057], ["S", 0.5149, 0.6718, 0.9994], ["S", 0.5157, 0.6731, 0.1151], ["Mo", 0.682, 0.171, 0.0575], ["S", 0.3497, 0.8385, 0.9989], ["S", 0.3488, 0.8392, 0.1146], ["Mo", 0.8484, 0.5054, 0.057], ["S", 0.5176, 0.1722, 0.0], ["S", 0.5151, 0.1716, 0.1152], ["Mo", 0.0162, 0.8397, 0.0565], ["S", 0.6814, 0.5052, 0.9995], ["S", 0.6826, 0.5064, 0.1151], ["Mo", 0.0156, 0.339, 0.0571], ["S", 0.6818, 0.0054, 0.9994], ["S", 0.6822, 0.005, 0.1152], ["Ti", 0.8259, 0.9021, 0.7254], ["O", 0.605, 0.1457, 0.6471], ["O", 0.8853, 0.7291, 0.8233], ["O", 0.1919, 0.3463, 0.6901], ["O", 0.8313, 0.4585, 0.7887], ["Ti", 0.6021, 0.0524, 0.4632], ["O", 0.4753, 0.2873, 0.9119], ["O", 0.8713, 0.9252, 0.5493], ["O", 0.072, 0.2215, 0.5264], ["O", 0.4504, 0.2831, 0.6185], ["Ti", 0.9464, 0.3667, 0.2742], ["Ti", 0.8033, 0.332, 0.5284], ["O", 0.7914, 0.1231, 0.4465], ["Ti", 0.7053, 0.1198, 0.6954], ["O", 0.9441, 0.8979, 0.6782], ["Ti", 0.0614, 0.3922, 0.6792], ["O", 0.0784, 0.424, 0.6104], ["O", 0.3213, 0.43, 0.5909], ["Ti", 0.1446, 0.2091, 0.4585], ["Ti", 0.484, 0.2386, 0.4502], ["O", 0.0159, 0.5892, 0.8473], ["O", 0.0022, 0.0321, 0.8623], ["Ti", 0.6945, 0.6455, 0.4012], ["O", 0.9913, 0.1204, 0.6254], ["O", 0.5264, 0.3049, 0.2753], ["Si", 0.0349, 0.921, 0.2666], ["O", 0.4826, 0.7476, 0.5932], ["O", 0.1385, 0.2985, 0.4046], ["O", 0.0592, 0.9129, 0.2074], ["O", 0.3484, 0.6242, 0.3609], ["O", 0.527, 0.9308, 0.5144], ["Ti", 0.3414, 0.3415, 0.651], ["O", 0.955, 0.2771, 0.8127], ["O", 0.5081, 0.2311, 0.8182], ["O", 0.6213, 0.571, 0.333], ["O", 0.0068, 0.4223, 0.511], ["O", 0.6486, 0.1723, 0.7505], ["O", 0.6136, 0.6419, 0.2379], ["Ti", 0.4026, 0.7858, 0.394], ["Ti", 0.5553, 0.5441, 0.7309], ["O", 0.5109, 0.5714, 0.4244], ["O", 0.0768, 0.5027, 0.7345], ["Ti", 0.8463, 0.8605, 0.8479], ["O", 0.1028, 0.8956, 0.3899], ["O", 0.8672, 0.183, 0.2554], ["Ti", 0.1202, 0.597, 0.4705], ["Si", 0.1696, 0.8478, 0.345], ["Ti", 0.5046, 0.5934, 0.5949], ["O", 0.4515, 0.4931, 0.863], ["O", 0.0087, 0.0517, 0.2756], ["Si", 0.8679, 0.0604, 0.2882], ["Ti", 0.8103, 0.0049, 0.4044], ["Ti", 0.9161, 0.1044, 0.5633], ["O", 0.2068, 0.5242, 0.8289], ["O", 0.4991, 0.6307, 0.5169], ["O", 0.7601, 0.8143, 0.3726], ["O", 0.73, 0.9076, 0.2782], ["O", 0.401, 0.3272, 0.7209], ["Si", 0.4479, 0.4972, 0.4779], ["O", 0.8666, 0.0989, 0.3467], ["Ti", 0.0023, 0.8487, 0.4465], ["Ti", 0.6221, 0.3145, 0.634], ["O", 0.2973, 0.1913, 0.454], ["Ti", 0.6551, 0.3395, 0.7606], ["O", 0.8521, 0.3938, 0.3244], ["Ti", 0.3269, 0.4684, 0.8141], ["Ti", 0.9429, 0.5343, 0.3691], ["O", 0.6676, 0.4038, 0.6971], ["O", 0.2075, 0.273, 0.8013], ["O", 0.4602, 0.0649, 0.4336], ["O", 0.5338, 0.3186, 0.3894], ["Ti", 0.7146, 0.7376, 0.2923], ["O", 0.3304, 0.3665, 0.3298], ["O", 0.7028, 0.7903, 0.8911], ["O", 0.6345, 0.2269, 0.492], ["Si", 0.3665, 0.0737, 0.8193], ["O", 0.8827, 0.2556, 0.6881], ["O", 0.0914, 0.9465, 0.5017], ["Ti", 0.2239, 0.4347, 0.3555], ["Si", 0.9957, 0.8834, 0.5517], ["O", 0.2075, 0.1287, 0.6712], ["O", 0.2334, 0.6195, 0.5371], ["O", 0.8147, 0.4859, 0.4938], ["O", 0.1695, 0.9364, 0.2966], ["O", 0.413, 0.9558, 0.8196], ["Si", 0.0577, 0.0246, 0.6445], ["Ti", 0.154, 0.4254, 0.5512], ["O", 0.0663, 0.6821, 0.333], ["O", 0.9724, 0.0226, 0.436], ["O", 0.6531, 0.581, 0.5775], ["O", 0.0584, 0.7138, 0.4619], ["O", 0.0647, 0.5064, 0.4101], ["O", 0.0218, 0.0877, 0.7458], ["O", 0.5903, 0.9075, 0.4103], ["O", 0.4934, 0.5324, 0.6622], ["Ti", 0.4254, 0.7488, 0.5295], ["Ti", 0.229, 0.1827, 0.7402], ["Ti", 0.0331, 0.4685, 0.8004], ["O", 0.2709, 0.063, 0.7713], ["Si", 0.8667, 0.5757, 0.835], ["Ti", 0.9986, 0.1399, 0.8084], ["O", 0.3201, 0.7198, 0.4547], ["O", 0.4295, 0.5751, 0.7622], ["O", 0.7124, 0.7143, 0.7304], ["O", 0.9246, 0.7161, 0.553], ["Ti", 0.4984, 0.3793, 0.3309], ["O", 0.7986, 0.1679, 0.5551], ["O", 0.9712, 0.4792, 0.2215], ["O", 0.3214, 0.8685, 0.3586], ["O", 0.2743, 0.0579, 0.8694], ["O", 0.7158, 0.9584, 0.6976], ["O", 0.892, 0.7772, 0.2829], ["O", 0.8141, 0.9498, 0.7968], ["O", 0.74, 0.5001, 0.8754], ["O", 0.7551, 0.3854, 0.5854], ["O", 0.2789, 0.4133, 0.4859], ["O", 0.1107, 0.4158, 0.3041], ["O", 0.5376, 0.4194, 0.4905], ["Ti", 0.5534, 0.4004, 0.8596], ["O", 0.0992, 0.9602, 0.5979], ["O", 0.7991, 0.7239, 0.4646], ["Ti", 0.7612, 0.5963, 0.5206], ["O", 0.8197, 0.5813, 0.3923], ["O", 0.5993, 0.4691, 0.7871], ["H", 0.904, 0.4577, 0.1953], ["H", 0.502, 0.321, 0.2426], ["H", 0.0683, 0.834, 0.1973], ["H", 0.5966, 0.682, 0.2087], ["H", 0.6129, 0.7049, 0.8884], ["H", 0.389, 0.1967, 0.9078], ["H", 0.1824, 0.0502, 0.8661], ["H", 0.341, 0.8622, 0.8282]]}, "structure_after_r2scan": {"lattice_angstrom": [[11.0, 0.0, 0.0], [-5.5, 9.526, 0.0], [0.0, 0.0, 26.865]], "sites_fractional": [["Mo", 0.2253, 0.6993, 0.0558], ["S", 0.8921, 0.3658, 0.998], ["S", 0.8927, 0.3669, 0.114], ["Mo", 0.3931, 0.0328, 0.0556], ["S", 0.0586, 0.6994, 0.9975], ["S", 0.0588, 0.7001, 0.1139], ["Mo", 0.2255, 0.1998, 0.056], ["S", 0.8923, 0.8659, 0.9974], ["S", 0.8915, 0.8653, 0.1136], ["Mo", 0.391, 0.5322, 0.0566], ["S", 0.0588, 0.1996, 0.9978], ["S", 0.0584, 0.1985, 0.1142], ["Mo", 0.5589, 0.8667, 0.0559], ["S", 0.2253, 0.5322, 0.9979], ["S", 0.2246, 0.533, 0.1144], ["Mo", 0.5587, 0.3659, 0.0561], ["S", 0.2261, 0.0336, 0.9976], ["S", 0.2273, 0.0333, 0.1131], ["Mo", 0.7256, 0.6989, 0.0555], ["S", 0.3916, 0.3671, 0.9985], ["S", 0.3919, 0.3655, 0.1146], ["Mo", 0.892, 0.0323, 0.0558], ["S", 0.5573, 0.6984, 0.9982], ["S", 0.5593, 0.6999, 0.1136], ["Mo", 0.7259, 0.199, 0.0566], ["S", 0.3922, 0.8657, 0.9974], ["S", 0.392, 0.8662, 0.1139], ["Mo", 0.8918, 0.5331, 0.0558], ["S", 0.5613, 0.1996, 0.9985], ["S", 0.5586, 0.199, 0.1143], ["Mo", 0.0589, 0.8663, 0.0556], ["S", 0.7244, 0.5318, 0.9975], ["S", 0.7255, 0.533, 0.1141], ["Mo", 0.0591, 0.366, 0.0561], ["S", 0.7256, 0.0331, 0.9978], ["S", 0.7258, 0.032, 0.1143], ["Ti", 0.7993, 0.9025, 0.7217], ["O", 0.6229, 0.189, 0.6353], ["O", 0.8592, 0.7153, 0.8169], ["O", 0.1718, 0.3296, 0.6907], ["O", 0.8059, 0.4455, 0.7832], ["Ti", 0.5832, 0.0446, 0.466], ["O", 0.4625, 0.262, 0.9086], ["O", 0.8544, 0.9058, 0.5477], ["O", 0.0718, 0.2225, 0.5295], ["O", 0.4316, 0.2705, 0.6192], ["Ti", 0.922, 0.355, 0.2867], ["Ti", 0.7978, 0.3155, 0.5215], ["O", 0.78, 0.1331, 0.4563], ["Ti", 0.6923, 0.1317, 0.6853], ["O", 0.9162, 0.8844, 0.677], ["Ti", 0.0535, 0.3929, 0.6815], ["O", 0.0713, 0.4302, 0.6133], ["O", 0.3071, 0.4185, 0.5909], ["Ti", 0.1518, 0.2195, 0.4611], ["Ti", 0.4747, 0.2332, 0.4514], ["O", 0.99, 0.5774, 0.8438], ["O", 0.9789, 0.0154, 0.8585], ["Ti", 0.6943, 0.6478, 0.4062], ["O", 0.9779, 0.1068, 0.6225], ["O", 0.5422, 0.3279, 0.2815], ["Si", 0.031, 0.9259, 0.2692], ["O", 0.4767, 0.7365, 0.597], ["O", 0.1495, 0.2844, 0.4019], ["O", 0.0774, 0.9545, 0.2113], ["O", 0.3499, 0.6292, 0.3583], ["O", 0.5147, 0.9256, 0.5185], ["Ti", 0.3184, 0.3215, 0.6518], ["O", 0.9288, 0.2638, 0.8114], ["O", 0.4834, 0.2191, 0.8117], ["O", 0.6193, 0.6006, 0.3343], ["O", 0.0051, 0.4154, 0.5093], ["O", 0.6189, 0.169, 0.7391], ["O", 0.6069, 0.6327, 0.2269], ["Ti", 0.4021, 0.7843, 0.3932], ["Ti", 0.5299, 0.5396, 0.7312], ["O", 0.5069, 0.5746, 0.4265], ["O", 0.0727, 0.5004, 0.7373], ["Ti", 0.8229, 0.8469, 0.8435], ["O", 0.0908, 0.8928, 0.3943], ["O", 0.844, 0.1715, 0.2654], ["Ti", 0.1312, 0.5793, 0.4663], ["Si", 0.1588, 0.8434, 0.35], ["Ti", 0.4903, 0.5754, 0.5968], ["O", 0.4269, 0.4686, 0.863], ["O", 0.9965, 0.0477, 0.2854], ["Si", 0.8534, 0.0517, 0.2967], ["Ti", 0.8005, 0.0133, 0.4133], ["Ti", 0.9084, 0.0913, 0.56], ["O", 0.1821, 0.5042, 0.8341], ["O", 0.4988, 0.6259, 0.5211], ["O", 0.7995, 0.8369, 0.3962], ["O", 0.7193, 0.8942, 0.288], ["O", 0.38, 0.3083, 0.7204], ["Si", 0.4475, 0.4995, 0.4795], ["O", 0.8558, 0.0974, 0.3549], ["Ti", 0.965, 0.8613, 0.4424], ["Ti", 0.6186, 0.3511, 0.6247], ["O", 0.2898, 0.1777, 0.4627], ["Ti", 0.6306, 0.337, 0.7527], ["O", 0.8569, 0.3855, 0.3441], ["Ti", 0.3003, 0.448, 0.816], ["Ti", 0.9501, 0.5433, 0.3835], ["O", 0.6521, 0.4196, 0.6913], ["O", 0.1829, 0.2551, 0.8002], ["O", 0.4557, 0.0652, 0.4301], ["O", 0.5214, 0.3299, 0.3935], ["Ti", 0.7038, 0.7227, 0.2812], ["O", 0.3333, 0.3819, 0.3289], ["O", 0.6866, 0.7771, 0.8893], ["O", 0.6058, 0.2085, 0.4976], ["Si", 0.3495, 0.0574, 0.8139], ["O", 0.8742, 0.2608, 0.6892], ["O", 0.0593, 0.8937, 0.5004], ["Ti", 0.2121, 0.4378, 0.3572], ["Si", 0.9675, 0.8487, 0.5513], ["O", 0.1849, 0.1092, 0.6701], ["O", 0.2318, 0.6128, 0.5374], ["O", 0.8, 0.4555, 0.4811], ["O", 0.1582, 0.929, 0.3008], ["O", 0.4092, 0.9505, 0.8098], ["Si", 0.0357, 0.0044, 0.6426], ["Ti", 0.1427, 0.4202, 0.5548], ["O", 0.058, 0.6758, 0.3396], ["O", 0.9689, 0.0379, 0.4483], ["O", 0.626, 0.5312, 0.5854], ["O", 0.0356, 0.657, 0.447], ["O", 0.095, 0.4889, 0.4064], ["O", 0.9975, 0.0778, 0.7432], ["O", 0.5936, 0.9115, 0.4131], ["O", 0.4648, 0.5174, 0.6639], ["Ti", 0.4223, 0.744, 0.534], ["Ti", 0.2038, 0.1656, 0.7396], ["Ti", 0.0163, 0.457, 0.8017], ["O", 0.2425, 0.042, 0.769], ["Si", 0.8405, 0.5619, 0.8293], ["Ti", 0.9723, 0.1264, 0.8065], ["O", 0.3286, 0.719, 0.4545], ["O", 0.3957, 0.5564, 0.7635], ["O", 0.6764, 0.7154, 0.7297], ["O", 0.8951, 0.6819, 0.5576], ["Ti", 0.4991, 0.4, 0.3341], ["O", 0.7983, 0.1657, 0.5581], ["O", 0.9199, 0.4621, 0.2362], ["O", 0.3121, 0.8659, 0.3628], ["O", 0.2613, 0.0299, 0.866], ["O", 0.7008, 0.9678, 0.6907], ["O", 0.887, 0.7749, 0.2768], ["O", 0.7892, 0.9422, 0.7942], ["O", 0.718, 0.4862, 0.8711], ["O", 0.754, 0.3997, 0.5714], ["O", 0.2775, 0.4165, 0.4852], ["O", 0.1006, 0.4054, 0.3049], ["O", 0.5328, 0.4172, 0.4929], ["Ti", 0.5315, 0.3796, 0.8572], ["O", 0.0728, 0.9325, 0.5971], ["O", 0.7857, 0.6933, 0.4712], ["Ti", 0.7442, 0.5472, 0.5225], ["O", 0.8045, 0.5789, 0.3892], ["O", 0.579, 0.4626, 0.7847], ["H", 0.9112, 0.435, 0.2015], ["H", 0.5027, 0.3132, 0.2485], ["H", 0.1146, 0.8981, 0.1983], ["H", 0.5883, 0.6624, 0.1952], ["H", 0.5977, 0.6905, 0.8916], ["H", 0.3794, 0.1685, 0.9072], ["H", 0.1704, 0.0246, 0.8647], ["H", 0.3468, 0.8541, 0.8186]]}, "definitions": "The barrier for holes is the channel's valence edge less the insulator's, and that for electrons is the insulator's conduction edge less the channel's. By our own rule, the glass's valence edge passes over one filled level for every 20 anions, which in oxides usually puts it 0.2 to 0.7 eV under the highest, and with nitrogen can put it further. Its conduction edge passes over up to as many empty levels that are spread over fewer than ten atoms.", "run_times": ["r²SCAN and HSE06 on the channel in our DFT code, 2 runs (3 to 12 atoms): 8 to 30 s each on 16 vCPUs (AMD EPYC, Intel Xeon).", "melt, quench and vibrations of the glass with PET-MAD, 6 runs (105 atoms): 2,420 to 3,205 s each on 4 vCPUs (AMD EPYC).", "r²SCAN relaxation of the glass in our DFT code, 6 runs (105 atoms): 201 to 1,240 s each on 16 vCPUs (AMD EPYC, Intel Xeon).", "levels of the glass in our DFT code, once with HSE06 and twice with dielectric-dependent PBE0, 6 runs (105 atoms): 332 to 901 s each on 16 vCPUs (AMD EPYC, Intel Xeon).", "melt and quench of the film with PET-MAD, 16 runs (132 atoms): 990 to 1,675 s each on 4 vCPUs (AMD EPYC, Intel Xeon).", "relaxation of the sheet on the film with PET-MAD and D3, 16 runs (168 atoms): 290 to 605 s each on 4 vCPUs (AMD EPYC, Intel Xeon).", "r²SCAN+rVV10 relaxation of the stack in our DFT code, 16 runs (168 atoms): 79 to 251 s each on 16 vCPUs (AMD EPYC, Intel Xeon)."]}